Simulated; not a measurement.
{"formula": "BaSrAs2", "space_group": "Cm", "property": "plasma frequency and Fermi velocity", "method": {"name": "r²SCAN+rVV10", "program": "The DFT code and BoltzTraP2 26.3.1", "known_error": "In our tests on 28 metals, its plasma frequencies missed the measured ones by 13% in the median and were mostly too high, most of all in the magnets Fe and FeSn, at 1.7 and 2.6 times the measured."}, "notes": ["BoltzTraP2 interpolated the bands from 1332 irreducible k-points. The sums over the Fermi surface are at 300 K, without spin–orbit coupling. The plasma frequency is Drude's, unscreened. All electrons are taken to have one mean free path λ, which isn't calculated. Correlations that make electrons heavier are left out."], "caution": "Some of these results are doubtful; see the notes after them.", "values": {"plasma_frequency_eV": 0.23, "rms_fermi_velocity_1e5_m_per_s": 2.05, "resistivity_times_mean_free_path_1e-16_ohm_m2": null, "lowest_plasma_frequency_eV": 0.17, "highest_plasma_frequency_eV": 0.29, "resistivity_times_mean_free_path_along_best_axis_1e-16_ohm_m2": null, "resistivity_times_mean_free_path_along_worst_axis_1e-16_ohm_m2": null}, "structure": {"cell": {"a": 11.451, "b": 4.476, "c": 4.885, "beta": 99.33}, "sites": [["Ba", "2a", 0, 0, 0], ["Sr", "2a", 0.2546, 0, 0.4731], ["As", "2a", 0.5414, 0, 0.5409], ["As", "2a", 0.7211, 0, 0.9087]], "relaxed_in": "r²SCAN+rVV10", "starting_structure": "a calculated one from the Alexandria database"}, "ground_state": {"method": "r²SCAN+rVV10", "program": "dft", "energy_above_hull_meV_per_atom": 88, "magnetic_order": "none"}, "notes_on_the_results": {"notes": ["The plasma frequency is 0.29 eV along b, 0.21 at 27° from the normal to the ab plane and 0.17 at 6° from [10−1], with a root mean square of 0.23. On their own k-mesh, these sums have 0.014 states per eV and atom at the Fermi level.", "The resistivity times λ is 1600 × 10⁻¹⁶ Ω m² along b, 2300 at 29° from [101] and 3400 at 15° from [10−1], with a harmonic mean of 2200. A product of over 999 isn't given as a value, since it is only rough, and the k-mesh's noise can make it far too low.", "A plasma frequency under 0.2 eV may be mostly the k-mesh's noise.", "In this method it has few carriers, whose number rests on a slight overlap of the bands, so these figures are only rough.", "The remaining notes are on the crystal's structure and ground state.", "Another structure of this formula, one from OQMD in space group P-62m, lies 85 meV per atom below the crystal.", "The ground state's bands, in r²SCAN+rVV10, touch or overlap only slightly, and that functional can close a real gap."]}, "run_times": {"this_property": ["r²SCAN+rVV10 single point with band energies, 5 runs (4 atoms, 384 k-points): from 6 s (bands at 320 k-points) to 35 s (bands at 1,332 k-points) on 16 vCPUs, summing to 68 s.", "BoltzTraP2, band interpolation and Boltzmann transport, 3 runs (4 atoms, 2 bands): from 2 s (189 irreducible k-points) to 7 s (1,332 irreducible k-points) on 4 vCPUs (Intel Xeon), summing to 11 s.", "Together these used 19 vCPU-minutes."]}}